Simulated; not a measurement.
{"formula": "BaZnOS", "space_group": "Cmcm", "property": "elastic stiffness", "method": {"name": "r²SCAN, from the stresses under strains of about 1% with the atoms relaxed, at 0 K", "program": "dft", "known_error": "In our tests of r²SCAN on semiconductors and insulators without moments, the bulk modulus was typically 6% from the measured one (167 crystals), and the shear modulus 4%, mostly too high (57)."}, "notes": ["The constants are the independent ones, in Voigt's notation, with x along a and y in the plane of a and b.", "The first three moduli are a polycrystal's, as Hill's means of Reuss's and Voigt's bounds, and they give the sound speeds and the Debye temperature. The hydrostatic bulk modulus is a single crystal's, in the limit of zero pressure. The minimum conductivity is Cahill's estimate of what vibrations alone would carry in the same solid fully disordered, at high temperature, and isn't the crystal's.", "An elastically stable crystal can still have unstable vibrations.", "The remaining notes are on the crystal's structure and ground state.", "The gap in r²SCAN is typically 20 to 30% too narrow, by our tests."], "values": {"bulk_modulus_GPa": 66.8, "shear_modulus_GPa": 39.4, "young_modulus_GPa": 98.8, "poisson_ratio": 0.25, "elastically_stable": true, "elastic_constants_GPa": {"C11": 136, "C12": 56.1, "C13": 22.2, "C22": 101, "C23": 30.7, "C33": 149, "C44": 30.3, "C55": 31.5, "C66": 52.9}, "density_g_per_cm3": 5.33, "hydrostatic_bulk_modulus_GPa": 66.5, "bulk_modulus_bounds_GPa": [66.5, 67.1], "shear_modulus_bounds_GPa": [37.4, 41.4], "universal_anisotropy_index": 0.55, "bulk_over_shear_modulus": 1.7, "young_moduli_along_x_y_z_GPa": [105, 75.2, 139], "linear_compressibilities_along_x_y_z_per_TPa": [4.02, 6.16, 4.85], "longitudinal_sound_speed_km_per_s": 4.73, "transverse_sound_speed_km_per_s": 2.72, "mean_sound_speed_km_per_s": 3.02, "debye_temperature_K": 334, "minimum_lattice_thermal_conductivity_W_per_m_K": 0.78}, "structure": {"cell": {"a": 3.955, "b": 12.904, "c": 6.125}, "sites": [["Ba", "4c", 0, 0.3926, 0.25], ["Zn", "4c", 0, 0.0971, 0.25], ["O", "4a", 0, 0, 0], ["S", "4c", 0, 0.6918, 0.25]], "relaxed_in": "r²SCAN", "starting_structure": "a measured one from the Crystallography Open Database"}, "ground_state": {"method": "r²SCAN", "program": "dft", "energy_above_hull_meV_per_atom": 0, "magnetic_order": "none"}, "run_times": {"this_property": ["r²SCAN relaxation in a fixed cell for the elastic constants, 6 runs (8 atoms, 144 k-points): from 10 s to 22 s (both of those: 5 steps) on 16 vCPUs (AMD EPYC), summing to 90 s.", "r²SCAN relaxation in a fixed cell for the elastic constants (8 atoms, 144 k-points, 3 steps): 20 s on 4 vCPUs (AMD EPYC).", "Together these used 25 vCPU-minutes."]}}